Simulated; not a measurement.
{"material": "amorphous Ni₄₄Pt₃₁B₁₈P₇", "nominal_atomic_percent": {"B": 18.0, "Ni": 44.0, "P": 7.0, "Pt": 31.0}, "how_its_cells_were_made": "The learned potential PET-MAD-S 1.6 cooled 6 melts of about 100 atoms (starting temperature 3700 to 4100 K) at 100 to 110 K/ps, with its pressure corrected to DFT's, to 45% of their starting temperature, and then to 300 K in a few ps. VASP, in r²SCAN at one k-point, without spin, then relaxed each glass's atoms and volume at 0 K. So fast a quench leaves more disorder than a real glass has, and the composition may really crystallise or unmix.", "cell": "Number 4 of 6. One cell's values scatter about the glass's.", "atoms_in_the_cell": {"B": 19, "Ni": 45, "P": 7, "Pt": 32}, "structure": {"method": "A learned potential's quench, relaxed in r²SCAN by VASP.", "cubic_cell_side_angstrom": 10.628, "positions_angstrom": {"B": [[9.6, 9.69, 8.14], [4.1, 6.25, 0.86], [4.9, 10.52, 0.03], [0.61, 3.93, 5.35], [5.86, 4.05, 3.84], [2.04, 9.9, 1.41], [4.25, 7.53, 8.22], [1.14, 6.68, 3.39], [1.86, 3.78, 1.08], [2.83, 8.65, 9.55], [1.74, 6.45, 6.65], [7.63, 6.6, 4.65], [10.34, 1.59, 9.59], [0.0, 3.5, 9.02], [10.14, 1.26, 5.77], [10.19, 6.91, 10.23], [5.08, 2.89, 0.84], [3.49, 10.4, 6.72], [5.62, 4.71, 7.17]], "Ni": [[10.62, 10.49, 4.37], [5.12, 7.53, 9.98], [5.55, 7.63, 1.94], [6.74, 2.92, 7.39], [8.8, 2.64, 8.88], [6.09, 1.16, 1.03], [9.79, 7.2, 4.22], [3.41, 1.85, 1.2], [8.28, 0.47, 4.91], [8.96, 0.75, 7.27], [0.11, 4.91, 3.45], [4.9, 2.55, 3.02], [3.19, 9.92, 4.73], [0.4, 2.1, 7.64], [0.27, 2.32, 4.26], [5.42, 0.38, 4.04], [4.52, 1.69, 9.78], [0.35, 0.47, 0.68], [6.61, 2.31, 4.91], [6.88, 5.52, 3.07], [6.75, 3.39, 1.79], [1.33, 7.84, 5.19], [4.7, 1.47, 6.35], [7.06, 9.84, 2.68], [9.12, 8.42, 9.51], [2.91, 1.16, 8.02], [4.55, 3.9, 5.3], [7.44, 8.56, 4.91], [0.64, 10.59, 8.82], [9.01, 0.16, 9.74], [0.0, 5.67, 5.97], [8.45, 1.88, 0.61], [8.2, 6.87, 0.41], [2.23, 5.78, 1.78], [5.54, 6.82, 4.74], [7.62, 9.25, 7.69], [2.77, 10.55, 10.35], [7.99, 7.49, 2.71], [6.03, 7.34, 7.4], [9.54, 4.9, 8.21], [10.42, 6.74, 1.67], [3.16, 8.0, 0.89], [6.43, 3.17, 9.96], [9.27, 0.86, 2.62], [4.44, 5.15, 2.91]], "P": [[5.35, 8.82, 3.85], [7.18, 7.57, 9.19], [6.83, 0.73, 6.58], [7.16, 1.45, 2.95], [3.54, 1.5, 4.37], [8.89, 5.35, 2.29], [9.07, 9.28, 3.6]], "Pt": [[2.27, 5.43, 4.77], [9.88, 8.99, 6.26], [0.97, 8.71, 2.76], [3.39, 7.55, 3.47], [8.45, 6.74, 6.58], [4.17, 3.48, 8.03], [1.81, 0.73, 2.9], [0.22, 7.14, 8.13], [4.19, 10.05, 1.95], [9.29, 3.23, 6.15], [6.74, 0.85, 8.92], [6.74, 9.36, 0.13], [0.02, 2.88, 1.61], [9.24, 9.29, 1.3], [0.9, 8.62, 10.49], [8.62, 4.36, 0.21], [1.58, 4.54, 7.78], [1.36, 0.09, 6.38], [3.96, 6.03, 6.79], [1.66, 2.37, 9.95], [7.08, 5.26, 8.62], [5.42, 9.51, 6.18], [6.01, 5.47, 0.58], [2.32, 2.75, 5.9], [3.65, 4.2, 0.06], [0.61, 5.08, 10.36], [2.57, 8.46, 7.31], [4.52, 9.75, 8.72], [2.81, 6.51, 9.46], [6.98, 4.72, 5.55], [2.41, 3.4, 3.01], [8.63, 3.32, 3.5]]}}, "density": {"method": "The volume that VASP's r²SCAN gave after the learned potential's quench.", "known_error": "Against 31 measured amorphous metals it was 3% high on average, and its root-mean-square error in a change was 9%.", "g_per_cm3": 12.9}, "resistivity": {"method": "Calculated by the Kubo–Greenwood formula, in r²SCAN without spin, by our plane-wave PAW DFT code, at 500 eV on a shifted 3×3×3 mesh. The formula's delta function is broadened to a half-width of 0.1 eV at 1/e of its height. The conductivity is averaged over the axes. The structure is VASP's relaxed one, with no thermal motion, so the temperature enters only by the Fermi function. Spin–orbit coupling, localisation beyond the cell, and a real sample's impurities, voids and surfaces are left out.", "known_error": "It narrowly missed our bar on 93 measured amorphous metals with under 40% of Mn, Fe and Co. It was about 10% low on average, and the root-mean-square error of the logarithm was 26% (32% among films), against 53% for one constant. By a split made afterwards, the 71 that are based on transition metals give 21% against 28%, with 83% of clearly different pairs in the right order, where our bar is 85%. All ten that measure over 300 µΩ cm came out at 0.4 to 0.7 of that. Only one of the 93 held nitrogen, and none was a boride or phosphide of an early transition metal.", "cautions": ["Some of these results are doubtful; see the notes after them."], "at_300_k_microohm_cm": 108.0, "at_other_broadenings_microohm_cm": {"0.05 eV": 116.0, "0.2 eV": 117.0, "0.4 eV": 126.0}, "notes_on_the_results": {"cautions": ["In this cell, the program found no broadening at which the conductivity is level at 300 K.", "Among the checked alloys that were calculated at 100 to 200 µΩ cm, one constant did as well as this method (22%), so a small difference from another such alloy may not be real."]}}, "density_of_states": {"method": "Our sums over the same levels, in r²SCAN without spin, by our plane-wave PAW DFT code, each broadened by exp(−x²/s²) with s = 0.15 eV, and counting both spins.", "known_error": "It wasn't checked against measurements. A measured Sommerfeld coefficient is larger than the bare one, by the electrons' coupling to vibrations and spins.", "at_the_fermi_level_per_ev_and_atom": 0.58}, "run_times": ["r²SCAN ground state and Kubo–Greenwood sums in our DFT code (103 atoms): 239 s on 16 vCPUs (AMD EPYC)."]}